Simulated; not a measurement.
{"material": "amorphous SiO₂/largely crystalline HfO₂ with an oxide layer of 75% W and 25% Yb", "family": "dipole layers between amorphous silica and largely crystalline hafnia", "design": {"dopant": "W", "codopant": "Yb", "share": 25}, "added_cations_1e14_per_cm2": {"W": 5.44, "Yb": 1.81}, "method": "Learned potentials made this structure. NEP89 quenched the two films, and PET-MAD relaxed them, and then, with every mass set to 25 u, melted the middle of the stack at 5000 K, held it at 3200 K for 4.5 ps, cooled it to 1400 K in 9 ps and then to 100 K, and relaxed it. r²SCAN in VASP at 420 eV (PAW, Γ point, dipole correction) then relaxed it for up to 12 steps, towards 0.12 eV/Å. Atoms tagged 0 stayed where the potentials put them, and those tagged 2 moved as one body. A threshold shift is the vacuum step of a blank, which is the same stack with a layer of HfO₂, less this stack's. The learned potential is poor for open 4f shells, so it melted Lu in place of Yb, and only the DFT relaxation tells the two apart. There Yb is trivalent, with its 4f electrons held in the core, so their levels are left out of the gap. Our DFT code has no PAW file of Eu, Gd or Yb with 4f in the core, so VASP calculated these cells. The undoped ones are our DFT code's.", "check_against_measurements": "This method missed its check: for six elements, differences between mean shifts were 0.32 V off, where 0.25 was allowed and predicting no change gives 0.44. That supports a large change's direction, and not its size. The other quantities are unchecked. No measured shift was compared for W. No measured shift was compared for Yb.", "limits": "There is no silicon channel, gate metal or fixed charge, and the layer was put at the interface by hand. The potentials have no explicit long-range electrostatics. PET-MAD's energies favour large dipoles more than r²SCAN's do, so it probably exaggerates differences between layers. The slab's free faces can set its gap. The melt's height is fixed by an assumed volume for each oxide, which the added thickness mostly repeats.", "note": "This is one small glass. Its step scatters from glass to glass by 0.6 to 1.2 V, depending on the layer, so only the mean of many is a prediction. A state's shares are of its weight inside VASP's PAW spheres, and another division would give other shares.", "zero_of_the_shifts": "The blank only adds HfO₂ to HfO₂, which should shift nothing, yet its vacuum step lies 0.26 ± 0.05 V from that of the stack with no layer, for an unknown cause. So the zero of these shifts is unsure by about that much, and those from the blank were mostly more negative than the measured ones. This layer's mean shift is negative from the blank and positive from the stack with no layer, so the calculation doesn't show which way it moves a threshold.", "threshold_shift_of_all_cells_V": {"mean": -0.183, "standard_error": 0.09, "cells": 126, "mean_from_the_stack_with_no_layer": 0.083}, "r2SCAN": {"vacuum_step_hafnia_less_silica_eV": -2.438, "slab_gap_eV": 2.126, "highest_filled_state_shares": {"Si": 0.01, "O": 0.88, "Hf": 0.0, "W": 0.01, "Yb": 0.11}, "lowest_empty_state_shares": {"Si": 0.0, "O": 0.22, "Hf": 0.08, "W": 0.7, "Yb": 0.0}, "threshold_shift_V": 0.605, "largest_force_left_eV_per_angstrom": 0.126, "dopants": {"W": {"effective_coordination_number": 4.62, "oxygen_bond_angstrom": 1.85, "share_of_its_oxygens_on_Si": 0.15, "share_of_its_oxygens_on_Hf": 0.56}, "Yb": {"effective_coordination_number": 4.16, "oxygen_bond_angstrom": 2.109, "share_of_its_oxygens_on_Si": 0.44, "share_of_its_oxygens_on_Hf": 0.0}}, "Si_O_Si_bridges": 44, "oxygens_on_one_Si": 8, "O_O_bonds": 0}, "structure_from_the_learned_potentials": {"cell_angstrom": [10.5, 10.5, 31.0], "elements": "Si O O O O Si O Si O O O O O O O O Si O O O O Si Si O Si Si Si Si O O O O O O O O O Si O O O Si Si O O O Si O Si Si Si Si O O Si O O O O O O O Si Si O O Si Si O Si O O Hf O O O Hf O O Hf O Hf Hf Hf O O O Hf Hf Hf O O O O O O O O O O O Hf O Hf Hf O O O Hf Hf O Hf O Hf O O O O O Hf Hf O O O O O Hf O O O O Hf Hf O Hf O O O O O O O Hf Hf W O O O W O W O W O O Yb O O Yb O O O O O O O O O O O O W W", "tags": "11111001100110100000000001110111011111111100100110011011011010110000000121211111112121121212121212212222112111111121222221222111221221112222122211111111111111111111111111111", "positions_angstrom": [[2.673, 9.887, 11.261], [5.687, 3.432, 11.291], [9.699, 9.688, 12.815], [2.439, 10.413, 12.769], [4.008, 0.063, 10.649], [8.188, 0.898, 7.132], [1.486, 5.811, 5.483], [3.393, 0.713, 13.832], [0.422, 7.833, 11.244], [5.612, 6.841, 7.48], [10.018, 4.666, 8.743], [8.173, 3.324, 10.292], [9.391, 4.62, 13.681], [2.063, 1.444, 8.103], [8.721, 8.854, 10.637], [3.98, 1.221, 6.155], [5.26, 0.381, 6.725], [0.76, 6.857, 7.799], [5.217, 0.581, 8.326], [10.128, 4.132, 6.236], [8.543, 2.496, 7.459], [6.962, 6.324, 8.278], [1.515, 7.2, 6.392], [6.756, 0.891, 6.32], [4.861, 9.972, 9.434], [1.798, 7.053, 11.17], [9.246, 2.157, 10.74], [8.341, 0.157, 12.725], [9.312, 0.175, 6.158], [4.038, 4.539, 12.961], [7.434, 5.219, 12.043], [2.15, 6.329, 12.557], [3.102, 7.544, 6.606], [2.866, 8.276, 11.091], [4.082, 1.938, 13.021], [8.454, 1.372, 13.734], [6.248, 9.416, 10.032], [10.451, 3.438, 13.372], [1.467, 10.42, 10.345], [10.286, 1.684, 9.549], [6.57, 5.393, 9.59], [5.041, 3.252, 12.801], [1.259, 4.335, 6.197], [4.125, 8.691, 8.741], [1.676, 5.898, 10.015], [7.865, 5.227, 7.413], [2.407, 1.551, 6.473], [9.035, 7.112, 12.751], [8.307, 5.78, 13.271], [0.943, 5.465, 8.62], [9.067, 4.085, 7.492], [7.721, 9.155, 9.446], [7.096, 9.664, 12.99], [0.387, 9.993, 8.022], [9.568, 8.363, 11.9], [10.472, 2.479, 14.726], [1.448, 0.438, 5.777], [8.38, 0.897, 11.244], [1.2, 2.055, 17.648], [7.754, 7.709, 8.711], [10.182, 2.755, 11.946], [8.077, 10.421, 8.477], [6.959, 4.326, 10.778], [2.622, 5.075, 13.415], [0.643, 8.482, 5.84], [5.111, 9.277, 6.401], [0.287, 9.986, 6.399], [4.492, 8.036, 7.284], [2.027, 2.975, 5.739], [0.948, 0.635, 9.024], [1.867, 4.512, 7.7], [1.48, 3.954, 13.37], [8.471, 9.684, 23.978], [8.796, 2.749, 21.863], [4.59, 9.677, 25.464], [0.853, 4.514, 19.714], [9.821, 0.868, 21.412], [8.035, 1.071, 20.314], [2.583, 6.017, 18.006], [2.205, 6.125, 20.136], [6.036, 4.399, 19.716], [4.89, 7.964, 21.375], [0.636, 0.922, 25.075], [2.269, 9.552, 20.102], [7.356, 0.935, 23.695], [8.745, 6.116, 21.774], [8.695, 9.555, 21.813], [5.888, 0.93, 25.089], [7.366, 6.16, 20.07], [3.228, 6.168, 23.984], [0.604, 2.261, 20.813], [1.781, 9.67, 25.503], [5.664, 2.118, 16.486], [4.59, 6.171, 25.466], [3.481, 6.163, 21.836], [1.783, 6.167, 25.503], [1.818, 9.786, 18.215], [7.036, 6.183, 25.517], [1.786, 2.668, 25.502], [3.429, 7.886, 19.982], [4.64, 4.427, 23.501], [0.638, 7.92, 25.08], [4.636, 0.925, 23.503], [0.638, 4.42, 25.079], [2.093, 2.803, 19.47], [5.993, 6.144, 21.588], [4.593, 2.679, 25.458], [0.691, 4.493, 16.575], [7.502, 9.45, 20.014], [10.082, 7.858, 21.35], [7.328, 2.74, 18.37], [4.609, 1.032, 21.343], [8.511, 4.309, 20.009], [10.09, 4.419, 21.321], [9.883, 0.934, 23.491], [6.173, 2.789, 21.725], [9.888, 7.928, 23.496], [4.641, 7.919, 23.506], [9.841, 9.683, 25.449], [5.887, 4.43, 25.091], [8.474, 6.183, 23.984], [8.863, 8.791, 16.651], [7.358, 7.931, 23.698], [7.036, 2.681, 25.511], [7.033, 9.681, 25.508], [0.653, 9.765, 21.293], [4.749, 4.441, 21.421], [3.516, 9.694, 21.85], [2.11, 0.92, 23.687], [9.842, 6.178, 25.457], [3.541, 2.717, 21.898], [8.472, 2.684, 23.98], [3.226, 9.671, 23.986], [5.782, 7.328, 15.974], [0.216, 8.791, 17.823], [0.844, 7.796, 19.591], [9.885, 4.432, 23.495], [2.114, 7.918, 23.694], [7.358, 4.436, 23.7], [2.11, 4.419, 23.689], [3.316, 4.4, 20.0], [9.844, 2.68, 25.451], [5.889, 7.927, 25.093], [3.226, 2.671, 23.98], [7.321, 2.796, 20.242], [7.079, 0.075, 15.701], [9.177, 1.394, 16.688], [5.374, 4.762, 17.078], [0.795, 1.432, 16.017], [6.219, 7.858, 19.812], [1.704, 5.857, 16.478], [6.838, 10.232, 18.28], [8.21, 10.382, 17.093], [0.506, 10.205, 16.081], [7.776, 4.334, 16.05], [7.493, 2.406, 15.178], [7.533, 6.284, 17.917], [5.508, 1.916, 19.614], [6.044, 9.048, 14.635], [0.629, 7.288, 16.457], [7.451, 6.308, 14.544], [3.642, 2.83, 18.048], [2.746, 5.658, 14.97], [4.359, 10.166, 14.52], [0.764, 6.181, 21.61], [5.931, 9.884, 21.253], [2.362, 1.367, 15.045], [6.161, 3.29, 13.909], [3.008, 0.969, 20.019], [9.403, 10.064, 18.787], [8.722, 7.754, 19.874], [6.784, 5.827, 16.366], [5.403, 3.062, 17.908]]}, "structure_after_r2SCAN": {"cell_angstrom": [10.5, 10.5, 31.0], "elements": "Si O O O O Si O Si O O O O O O O O Si O O O O Si Si O Si Si Si Si O O O O O O O O O Si O O O Si Si O O O Si O Si Si Si Si O O Si O O O O O O O Si Si O O Si Si O Si O O Hf O O O Hf O O Hf O Hf Hf Hf O O O Hf Hf Hf O O O O O O O O O O O Hf O Hf Hf O O O Hf Hf O Hf O Hf O O O O O Hf Hf O O O O O Hf O O O O Hf Hf O Hf O O O O O O O Hf Hf W O O O W O W O W O O Yb O O Yb O O O O O O O O O O O O W W", "tags": "11111001100110100000000001110111011111111100100110011011011010110000000121211111112121121212121212212222112111111121222221222111221221112222122211111111111111111111111111111", "positions_angstrom": [[2.689, 9.91, 11.265], [5.753, 3.439, 11.321], [9.754, 9.709, 12.782], [2.479, 10.458, 12.772], [4.021, 0.083, 10.65], [8.188, 0.898, 7.132], [1.486, 5.811, 5.483], [3.439, 0.738, 13.839], [0.462, 7.861, 11.186], [5.612, 6.841, 7.48], [10.018, 4.666, 8.743], [8.228, 3.368, 10.325], [9.478, 4.652, 13.652], [2.063, 1.444, 8.103], [8.733, 8.876, 10.626], [3.98, 1.221, 6.155], [5.26, 0.381, 6.725], [0.76, 6.857, 7.799], [5.217, 0.581, 8.326], [10.128, 4.132, 6.236], [8.543, 2.496, 7.459], [6.962, 6.324, 8.278], [1.515, 7.2, 6.392], [6.756, 0.891, 6.32], [4.861, 9.972, 9.434], [1.832, 7.069, 11.148], [9.279, 2.176, 10.743], [8.388, 0.161, 12.703], [9.312, 0.175, 6.158], [4.084, 4.582, 12.922], [7.46, 5.251, 12.082], [2.145, 6.333, 12.544], [3.102, 7.544, 6.606], [2.905, 8.295, 11.133], [4.137, 1.976, 13.062], [8.502, 1.358, 13.736], [6.248, 9.412, 10.039], [10.514, 3.445, 13.366], [1.478, 10.42, 10.346], [10.298, 1.694, 9.548], [6.602, 5.41, 9.613], [5.088, 3.289, 12.818], [1.259, 4.335, 6.197], [4.125, 8.691, 8.741], [1.701, 5.905, 10.006], [7.865, 5.227, 7.413], [2.407, 1.551, 6.473], [9.12, 7.128, 12.712], [8.392, 5.817, 13.266], [0.943, 5.465, 8.62], [9.067, 4.085, 7.492], [7.718, 9.157, 9.438], [7.148, 9.666, 12.978], [0.387, 9.993, 8.022], [9.619, 8.389, 11.858], [10.517, 2.508, 14.734], [1.448, 0.438, 5.777], [8.392, 0.926, 11.24], [1.278, 2.054, 17.678], [7.754, 7.709, 8.711], [10.235, 2.736, 11.957], [8.077, 10.421, 8.477], [7.007, 4.357, 10.802], [2.664, 5.093, 13.392], [0.643, 8.482, 5.84], [5.111, 9.277, 6.401], [0.287, 9.986, 6.399], [4.492, 8.036, 7.284], [2.027, 2.975, 5.739], [0.948, 0.635, 9.024], [1.867, 4.512, 7.7], [1.549, 3.946, 13.372], [8.648, 9.685, 23.943], [8.954, 2.751, 21.844], [4.767, 9.678, 25.429], [0.994, 4.522, 19.695], [9.995, 0.866, 21.385], [8.181, 1.062, 20.339], [2.738, 5.996, 18.008], [2.352, 6.125, 20.117], [6.172, 4.408, 19.702], [5.035, 7.967, 21.348], [0.813, 0.924, 25.04], [2.416, 9.543, 20.068], [7.533, 0.936, 23.66], [8.906, 6.129, 21.763], [8.859, 9.56, 21.799], [6.065, 0.931, 25.053], [7.508, 6.176, 20.054], [3.405, 6.169, 23.949], [0.752, 2.301, 20.839], [1.958, 9.671, 25.467], [5.8, 2.088, 16.52], [4.767, 6.173, 25.43], [3.634, 6.168, 21.817], [1.96, 6.169, 25.468], [1.961, 9.771, 18.202], [7.213, 6.185, 25.481], [1.962, 2.67, 25.466], [3.575, 7.877, 19.969], [4.817, 4.429, 23.465], [0.816, 7.922, 25.044], [4.814, 0.926, 23.468], [0.814, 4.422, 25.043], [2.211, 2.807, 19.45], [6.133, 6.148, 21.562], [4.77, 2.681, 25.422], [0.798, 4.476, 16.594], [7.65, 9.465, 20.013], [10.233, 7.859, 21.323], [7.468, 2.728, 18.384], [4.725, 1.017, 21.322], [8.656, 4.326, 20.022], [10.251, 4.425, 21.299], [10.06, 0.936, 23.456], [6.349, 2.858, 21.749], [10.065, 7.93, 23.46], [4.818, 7.921, 23.471], [10.018, 9.685, 25.414], [6.064, 4.431, 25.055], [8.651, 6.185, 23.949], [8.974, 8.748, 16.687], [7.536, 7.933, 23.663], [7.213, 2.682, 25.475], [7.21, 9.682, 25.472], [0.802, 9.778, 21.259], [4.897, 4.451, 21.396], [3.661, 9.68, 21.83], [2.287, 0.921, 23.652], [10.019, 6.179, 25.422], [3.719, 2.714, 21.892], [8.649, 2.686, 23.944], [3.403, 9.672, 23.95], [5.834, 7.29, 15.993], [0.335, 8.814, 17.824], [0.988, 7.807, 19.591], [10.062, 4.433, 23.459], [2.291, 7.92, 23.659], [7.535, 4.438, 23.664], [2.287, 4.421, 23.654], [3.441, 4.394, 20.011], [10.021, 2.681, 25.416], [6.066, 7.929, 25.058], [3.403, 2.673, 23.945], [7.482, 2.799, 20.26], [7.16, -0.009, 15.669], [9.242, 1.395, 16.677], [5.501, 4.752, 17.085], [0.838, 1.448, 16.035], [6.378, 7.872, 19.827], [1.819, 5.851, 16.487], [6.944, 10.215, 18.292], [8.288, 10.354, 17.066], [0.575, 10.202, 16.107], [7.892, 4.345, 16.028], [7.56, 2.423, 15.157], [7.676, 6.286, 17.938], [5.645, 1.919, 19.661], [6.072, 8.992, 14.568], [0.753, 7.294, 16.5], [7.594, 6.378, 14.572], [3.758, 2.806, 18.06], [2.823, 5.677, 14.944], [4.417, 10.188, 14.52], [0.914, 6.185, 21.586], [6.064, 9.896, 21.234], [2.41, 1.368, 15.055], [6.187, 3.353, 13.957], [3.111, 0.971, 20.039], [9.532, 10.066, 18.796], [8.863, 7.76, 19.871], [6.914, 5.84, 16.373], [5.527, 3.061, 17.936]]}, "run_times": ["melt and quench of 2 cells with the learned potential PET-MAD, 64 runs (173 atoms): 2,274 to 6,916 s each on 4 vCPUs (AMD EPYC, Intel Xeon).", "r²SCAN relaxation in VASP, 128 runs (173 atoms): 1,358 to 14,206 s each on 16 vCPUs (AMD EPYC, Intel Xeon).", "HSE06 single point in VASP, 4 runs (173 atoms): 2,264 to 3,886 s each on 16 vCPUs (AMD EPYC, Intel Xeon)."]}